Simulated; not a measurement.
{"series": "GaN with 4 Zn on cation sites and 2 X on cation sites, in a cell of 48 formula units, stress-free", "what_changes": "the element X", "about": "These values are gathered from the members' own records, and the series may have further members that aren't given here. A pair of members is compared in the methods that have both. The methods disagree on it if two put it in opposite orders, each by more than any stated margin, and it's otherwise too close to tell if one is within that margin. Signs are counted likewise. A percentage is null where the mean size is within the margin. Agreement between methods doesn't show that they're right.", "quantities": [{"quantity": "the rock salt phase's energy over the wurtzite phase's, in meV per formula unit", "methods_and_checks": ["DFT, from structures that the learned potential PET-MAD proposed. Each semilocal functional has its own relaxations, and any other method is a single point on those of r²SCAN+rVV10. Rock salt's cations are always quasi-random. The nearest checks against measurements follow, for r²SCAN+rVV10. The dopant's share past which rock salt is lower than wurtzite, against where it first appears in films: 33% off on 4 values (mark 25%). This missed our marks. It's 49% against 35 to 40% in AlScN, 37% against 58% in ZnMgO, and 19% against 30% in AlCrN."], "members": [{"member": "Nb", "r²SCAN+rVV10": 792.5, "r²SCAN": 847.6, "PBEsol": 762.5, "LDA": 778.8, "HSE06": 853.6}, {"member": "Ta", "r²SCAN+rVV10": 788.1, "r²SCAN": 843.5, "PBEsol": 759.7, "LDA": 777.1, "HSE06": 847.3}], "agreement": {"margin": 2.0, "all methods": {"on_each_member's_sign": {"agree": 2, "disagree": 0}, "on_each_pair's_order": {"agree": 0, "disagree": 0, "too_close_to_tell": 1}}, "r²SCAN against r²SCAN+rVV10": {"on_each_member's_sign": {"agree": 2, "disagree": 0}, "on_each_pair's_order": {"agree": 1, "disagree": 0}, "mean_difference": 55.2, "mean_absolute_difference_as_percent_of_the_mean_size": 7.0, "mean_absolute_difference_in_changes_between_members_as_percent_of_their_mean_size": 6.8}, "PBEsol against r²SCAN+rVV10": {"on_each_member's_sign": {"agree": 2, "disagree": 0}, "on_each_pair's_order": {"agree": 1, "disagree": 0}, "mean_difference": -29.2, "mean_absolute_difference_as_percent_of_the_mean_size": 3.7, "mean_absolute_difference_in_changes_between_members_as_percent_of_their_mean_size": 36.4}, "LDA against r²SCAN+rVV10": {"on_each_member's_sign": {"agree": 2, "disagree": 0}, "on_each_pair's_order": {"agree": 0, "disagree": 0, "too_close_to_tell": 1}, "mean_difference": -12.4, "mean_absolute_difference_as_percent_of_the_mean_size": 1.6, "mean_absolute_difference_in_changes_between_members_as_percent_of_their_mean_size": 61.4}, "HSE06 against r²SCAN+rVV10": {"on_each_member's_sign": {"agree": 2, "disagree": 0}, "on_each_pair's_order": {"agree": 1, "disagree": 0}, "mean_difference": 60.1, "mean_absolute_difference_as_percent_of_the_mean_size": 7.6, "mean_absolute_difference_in_changes_between_members_as_percent_of_their_mean_size": 43.2}}}, {"quantity": "the wurtzite phase's gap, in eV", "methods_and_checks": ["DFT, from structures that the learned potential PET-MAD proposed. Each semilocal functional has its own relaxations, and any other method is a single point on those of r²SCAN+rVV10. The gap counts a defect's level. The nearest checks against measurements follow. The HSE06 gap, against AlScN, AlBN, AlYN and ZnMgO films: 12% off on 13 values (mark 10%); the changes are 39% off; 7 of 8 go the right way. This missed our marks."], "members": [{"member": "Nb", "r²SCAN+rVV10": 2.11, "r²SCAN": 2.11, "PBEsol": 1.66, "LDA": 1.87, "HSE06": 3.01}, {"member": "Ta", "r²SCAN+rVV10": 2.07, "r²SCAN": 2.07, "PBEsol": 1.62, "LDA": 1.83, "HSE06": 2.98}], "agreement": {"margin": 0.03, "all methods": {"on_each_member's_sign": {"agree": 2, "disagree": 0}, "on_each_pair's_order": {"agree": 0, "disagree": 0, "too_close_to_tell": 1}}, "r²SCAN against r²SCAN+rVV10": {"on_each_member's_sign": {"agree": 2, "disagree": 0}, "on_each_pair's_order": {"agree": 1, "disagree": 0}, "mean_difference": 0.0, "mean_absolute_difference_as_percent_of_the_mean_size": 0.0, "mean_absolute_difference_in_changes_between_members_as_percent_of_their_mean_size": 0.0}, "PBEsol against r²SCAN+rVV10": {"on_each_member's_sign": {"agree": 2, "disagree": 0}, "on_each_pair's_order": {"agree": 1, "disagree": 0}, "mean_difference": -0.45, "mean_absolute_difference_as_percent_of_the_mean_size": 21.5, "mean_absolute_difference_in_changes_between_members_as_percent_of_their_mean_size": 0.0}, "LDA against r²SCAN+rVV10": {"on_each_member's_sign": {"agree": 2, "disagree": 0}, "on_each_pair's_order": {"agree": 1, "disagree": 0}, "mean_difference": -0.24, "mean_absolute_difference_as_percent_of_the_mean_size": 11.5, "mean_absolute_difference_in_changes_between_members_as_percent_of_their_mean_size": 0.0}, "HSE06 against r²SCAN+rVV10": {"on_each_member's_sign": {"agree": 2, "disagree": 0}, "on_each_pair's_order": {"agree": 0, "disagree": 0, "too_close_to_tell": 1}, "mean_difference": 0.905, "mean_absolute_difference_as_percent_of_the_mean_size": 43.3, "mean_absolute_difference_in_changes_between_members_as_percent_of_their_mean_size": 25.0}}}, {"quantity": "the barrier to uniform reversal by the layered hexagonal structure, in meV per formula unit", "methods_and_checks": ["DFT, from structures that the learned potential PET-MAD proposed. Each semilocal functional has its own relaxations, and any other method is a single point on those of r²SCAN+rVV10. A barrier is its top over the starting state, so it leaves out the larger climb from any lower structure on the way. Barriers have no measured values. The nearest checks against measurements follow, for r²SCAN+rVV10. The steepest slope of a uniform reversal's energy against its polarisation, in stress-free cells, against alloy films' coercive fields: 4.0 times as large on 9 values (mark 50%). This missed our marks. In clamped AlScN it's 6 times. Films switch by nuclei and moving walls. That slope's relative changes, against those of coercive fields: the changes are 39% off; 12 of 14 go the right way. This met our marks."], "members": [{"member": "Nb", "r²SCAN+rVV10": 413.1, "r²SCAN": 418.8, "PBEsol": 391.8, "LDA": 407.2, "HSE06": 413.3}, {"member": "Ta", "r²SCAN+rVV10": 415.3, "r²SCAN": 421.1, "PBEsol": 394.3, "LDA": 409.9, "HSE06": 415.2}], "agreement": {"margin": 2.0, "all methods": {"on_each_member's_sign": {"agree": 2, "disagree": 0}, "on_each_pair's_order": {"agree": 0, "disagree": 0, "too_close_to_tell": 1}}, "r²SCAN against r²SCAN+rVV10": {"on_each_member's_sign": {"agree": 2, "disagree": 0}, "on_each_pair's_order": {"agree": 1, "disagree": 0}, "mean_difference": 5.75, "mean_absolute_difference_as_percent_of_the_mean_size": 1.4, "mean_absolute_difference_in_changes_between_members_as_percent_of_their_mean_size": 4.5}, "PBEsol against r²SCAN+rVV10": {"on_each_member's_sign": {"agree": 2, "disagree": 0}, "on_each_pair's_order": {"agree": 1, "disagree": 0}, "mean_difference": -21.2, "mean_absolute_difference_as_percent_of_the_mean_size": 5.1, "mean_absolute_difference_in_changes_between_members_as_percent_of_their_mean_size": 13.6}, "LDA against r²SCAN+rVV10": {"on_each_member's_sign": {"agree": 2, "disagree": 0}, "on_each_pair's_order": {"agree": 1, "disagree": 0}, "mean_difference": -5.65, "mean_absolute_difference_as_percent_of_the_mean_size": 1.4, "mean_absolute_difference_in_changes_between_members_as_percent_of_their_mean_size": 22.7}, "HSE06 against r²SCAN+rVV10": {"on_each_member's_sign": {"agree": 2, "disagree": 0}, "on_each_pair's_order": {"agree": 0, "disagree": 0, "too_close_to_tell": 1}, "mean_difference": 0.05, "mean_absolute_difference_as_percent_of_the_mean_size": 0.0, "mean_absolute_difference_in_changes_between_members_as_percent_of_their_mean_size": 13.6}}}, {"quantity": "the barrier on the lowest free path found, in meV per formula unit", "methods_and_checks": ["DFT, from structures that the learned potential PET-MAD proposed. Each semilocal functional has its own relaxations, and any other method is a single point on those of r²SCAN+rVV10. A barrier is its top over the starting state, so it leaves out the larger climb from any lower structure on the way. On a free path the rows of atoms needn't reverse in step, so its barrier depends on the cell's size. The main method is r²SCAN+rVV10. The other methods have only the saddle that is highest in the main one. Barriers have no measured values. The nearest checks against measurements follow, for r²SCAN+rVV10. The steepest slope of a uniform reversal's energy against its polarisation, in stress-free cells, against alloy films' coercive fields: 4.0 times as large on 9 values (mark 50%). This missed our marks. In clamped AlScN it's 6 times. Films switch by nuclei and moving walls. That slope's relative changes, against those of coercive fields: the changes are 39% off; 12 of 14 go the right way. This met our marks."], "members": [{"member": "Nb", "r²SCAN+rVV10": 114.1, "r²SCAN": 108.0, "PBEsol": 106.5, "LDA": 114.0, "HSE06": 104.0}, {"member": "Ta", "r²SCAN+rVV10": 114.4, "r²SCAN": 108.2, "PBEsol": 107.2, "LDA": 114.9, "HSE06": 104.6}], "agreement": {"margin": 2.0, "all methods": {"on_each_member's_sign": {"agree": 2, "disagree": 0}, "on_each_pair's_order": {"agree": 0, "disagree": 0, "too_close_to_tell": 1}}, "r²SCAN against r²SCAN+rVV10": {"on_each_member's_sign": {"agree": 2, "disagree": 0}, "on_each_pair's_order": {"agree": 0, "disagree": 0, "too_close_to_tell": 1}, "mean_difference": -6.15, "mean_absolute_difference_as_percent_of_the_mean_size": 5.4, "mean_absolute_difference_in_changes_between_members_as_percent_of_their_mean_size": null}, "PBEsol against r²SCAN+rVV10": {"on_each_member's_sign": {"agree": 2, "disagree": 0}, "on_each_pair's_order": {"agree": 0, "disagree": 0, "too_close_to_tell": 1}, "mean_difference": -7.4, "mean_absolute_difference_as_percent_of_the_mean_size": 6.5, "mean_absolute_difference_in_changes_between_members_as_percent_of_their_mean_size": null}, "LDA against r²SCAN+rVV10": {"on_each_member's_sign": {"agree": 2, "disagree": 0}, "on_each_pair's_order": {"agree": 0, "disagree": 0, "too_close_to_tell": 1}, "mean_difference": 0.2, "mean_absolute_difference_as_percent_of_the_mean_size": 0.3, "mean_absolute_difference_in_changes_between_members_as_percent_of_their_mean_size": null}, "HSE06 against r²SCAN+rVV10": {"on_each_member's_sign": {"agree": 2, "disagree": 0}, "on_each_pair's_order": {"agree": 0, "disagree": 0, "too_close_to_tell": 1}, "mean_difference": -9.95, "mean_absolute_difference_as_percent_of_the_mean_size": 8.7, "mean_absolute_difference_in_changes_between_members_as_percent_of_their_mean_size": null}}}, {"quantity": "the polarisation that reverses by the layered hexagonal structure, in μC/cm²", "methods_and_checks": ["DFT, from structures that the learned potential PET-MAD proposed. Each semilocal functional has its own relaxations, and any other method is a single point on those of r²SCAN+rVV10. The nearest checks against measurements follow, for r²SCAN+rVV10. The polarisation, against the remanent one of AlScN, AlBN, AlYN, AlGdN, GaScN and ZnMgO films: 7% off on 15 values (mark 10%); the changes are 37% off; 6 of 6 go the right way. This met our marks."], "members": [{"member": "Nb", "r²SCAN+rVV10": 132.1, "r²SCAN": 131.5, "PBEsol": 131.8, "LDA": 134.6}, {"member": "Ta", "r²SCAN+rVV10": 132.2, "r²SCAN": 131.6, "PBEsol": 131.9, "LDA": 134.7}], "agreement": {"margin": 0.3, "all methods": {"on_each_member's_sign": {"agree": 2, "disagree": 0}, "on_each_pair's_order": {"agree": 0, "disagree": 0, "too_close_to_tell": 1}}, "r²SCAN against r²SCAN+rVV10": {"on_each_member's_sign": {"agree": 2, "disagree": 0}, "on_each_pair's_order": {"agree": 0, "disagree": 0, "too_close_to_tell": 1}, "mean_difference": -0.6, "mean_absolute_difference_as_percent_of_the_mean_size": 0.5, "mean_absolute_difference_in_changes_between_members_as_percent_of_their_mean_size": null}, "PBEsol against r²SCAN+rVV10": {"on_each_member's_sign": {"agree": 2, "disagree": 0}, "on_each_pair's_order": {"agree": 0, "disagree": 0, "too_close_to_tell": 1}, "mean_difference": -0.3, "mean_absolute_difference_as_percent_of_the_mean_size": 0.2, "mean_absolute_difference_in_changes_between_members_as_percent_of_their_mean_size": null}, "LDA against r²SCAN+rVV10": {"on_each_member's_sign": {"agree": 2, "disagree": 0}, "on_each_pair's_order": {"agree": 0, "disagree": 0, "too_close_to_tell": 1}, "mean_difference": 2.5, "mean_absolute_difference_as_percent_of_the_mean_size": 1.9, "mean_absolute_difference_in_changes_between_members_as_percent_of_their_mean_size": null}}}]}